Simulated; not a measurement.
{"formula": "Ce2ReC2", "space_group": "Pnma", "property": "magnetic ordering temperature, exchange couplings and magnons", "method": {"name": "r²SCAN linear response, with a classical Monte Carlo", "program": "The DFT code and UppASD 6.0.2"}, "notes": ["The spins are turned slightly, with all the electrons free to relax, and the energy is mapped on E = −Σ J e·e over pairs of unit vectors, so a positive J favours parallel spins.", "The response is on a k-mesh of 320 points, with 212 empty bands and a smearing of 0.1 eV.", "The Curie–Weiss temperature is much rougher than an ordering temperature, and can have the wrong sign where couplings compete.", "An element's sites are numbered as they come in the structure.", "The remaining notes are on the crystal's structure and ground state.", "r²SCAN leaves the 4f electron of trivalent Ce at the Fermi level, which can make an insulator a metal. A partly filled 4f shell has several states in r²SCAN, and a calculation can end in one that is up to 0.1 eV per atom above the lowest.", "r²SCAN can give a metal moments that are too large, or that the real one lacks, and can choose the wrong order."], "caution": "Some of these results are doubtful; see the notes after them.", "structure": {"cell": {"a": 6.555, "b": 5.301, "c": 10.002}, "sites": [["Ce", "4c", 0.0203, 0.25, 0.2247], ["Ce", "4c", 0.1973, 0.25, 0.5455], ["Re", "4c", 0.232, 0.25, 0.861], ["C", "4c", 0.3223, 0.25, 0.0473], ["C", "4c", 0.4704, 0.25, 0.7433]], "relaxed_in": "r²SCAN", "starting_structure": "a calculated one from the Materials Project"}, "values": {"neel_temperature_K": null}, "ground_state": {"method": "r²SCAN", "program": "dft", "energy_above_hull_meV_per_atom": 0, "magnetic_order": "antiferromagnetic", "kind_of_order_is_decided_in_this_method": false}, "notes_on_the_results": {"notes": ["Because of the f moments of Ce, none of the figures below is given as a value.", "In this calculation it is a metal. Its spins are Ce1 0.80 and Ce2 0.65 μB, with what they induce around them. Spin–orbit coupling is left out, and the functional describes the f moments of Ce badly, so what follows may be far from the truth.", "The chief couplings in meV, each with the first atom's number of such neighbours and how their spins lie: Ce1–Ce1 +9.1 (2 at 3.32 Å, parallel), +6.9 (2 at 5.30 Å, parallel); Ce1–Ce2 +14.4 (1 at 3.41 Å, parallel), +11.4 (1 at 3.43 Å, parallel), −0.06 (2 at 3.70 Å, opposed), −0.8 (2 at 3.79 Å, opposed), +1.7 (2 at 6.31 Å, parallel), +0.2 (2 at 6.31 Å, parallel); Ce2–Ce2 +0.8 (2 at 3.81 Å, opposed). They are chosen by strength, number and nearness, and the strongest left out is Ce1–Ce1 +1.5 (4 at 6.25 Å, parallel).", "All of one atom's couplings add up to: Ce1 +71.3, Ce2 +31.2 meV. In such a sum each counts as positive where it favours this order. The model fades them out between 7 and 14 Å, and each sum is of the faded ones, though the chief couplings are given whole. In the model, parallel spins lie 4.2 meV per spin above this order, with the structure held.", "In the model this order is stable against every small turn, so no spiral, canting or other order lies lower.", "In a classical Monte Carlo (UppASD) it orders at 134 K, against 222 K in mean field. Moments this small change their size as they turn, which the model leaves out, so the temperatures may be wrong by a factor of two or more. The Curie–Weiss temperature is +175 K.", "Magnons, by UppASD's linear spin-wave theory without anisotropy: their band is 245 meV wide, and long waves travel at 16 km/s in the fastest direction and 3.0 in the slowest. The higher magnons would be broadened by the electrons' spin flips.", "The remaining notes are on the crystal's structure and ground state.", "The magnetic order is undecided, since the lowest states are too close to rank with confidence."]}, "run_times": {"this_property": ["r²SCAN single point (20 atoms, 48 k-points, spin-polarised, light settings): 6.1 min on 4 vCPUs (AMD EPYC).", "r²SCAN single point with exchange couplings (20 atoms, 320 k-points, spin-polarised): 88 min on 32 vCPUs (AMD EPYC).", "UppASD, classical Heisenberg Monte Carlo temperature scan with the model's ground state and spin waves (8 spins and 1,040 couplings per cell, supercells of some thousands of spins): 95 s on 16 vCPUs (AMD EPYC).", "Together these used 48 vCPU-hours."]}}